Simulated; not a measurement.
{"formula": "CuIn5S8", "space_group": "C2", "property": "spin–orbit splittings at the band edges", "method": {"name": "r²SCAN with spin–orbit coupling", "program": "dft", "known_error": "In our tests on 11 semiconductors with no atom heavier than tellurium, r²SCAN's split-off energies were typically 5% under the measured ones (in Carrier and Wei, arXiv:cond-mat/0403409), while its gaps are usually too narrow, and its spin splittings have had only one test against measurement (Sakano et al., arXiv:1205.3005)."}, "notes": ["The bands, and so the gap, were made self-consistent with spin–orbit coupling, with no atom moved.", "The remaining notes are on the crystal's structure and ground state.", "r²SCAN puts Cu's and Ag's filled d levels too high, so such a compound's gap is typically 0.6 to 1.1 eV too narrow, and can close."], "caution": "Some of these results are doubtful; see the notes after them.", "structure": {"cell": {"a": 7.888, "b": 11.214, "c": 7.883, "beta": 90.17}, "sites": [["Cu", "2a", 0, 0, 0], ["In", "2a", 0, 0.5105, 0], ["In", "2b", 0, 0.501, 0.5], ["In", "2b", 0, 0.9907, 0.5], ["In", "4c", 0.2386, 0.7513, 0.2351], ["S", "4c", 0.0124, 0.3679, 0.2484], ["S", "4c", 0.0146, 0.8768, 0.765], ["S", "4c", 0.2346, 0.1233, 0.0143], ["S", "4c", 0.2483, 0.1335, 0.4899]], "relaxed_in": "r²SCAN", "starting_structure": "a guess, made by putting other elements into another crystal's structure, and relaxing or resizing it with learned potentials"}, "values": {"r²SCAN_gap_without_the_coupling_eV": 0.65, "r²SCAN_gap_with_the_coupling_eV": 0.64, "valence_top_at": "Γ", "conduction_bottom_at": "Γ", "valence_spin_splitting_meV": 0, "valence_spin_splitting_coefficient_α_eV_Å": 0.09, "conduction_spin_splitting_meV": 0, "conduction_spin_splitting_coefficient_α_eV_Å": "under 0.05"}, "measured": ["Measured on CuIn5S8 (alloy, Fd-3m): band gap 1.5 eV (optical gap).", "Measured on CuIn5S8 (alloy, Fd-3m): band gap 1.35 eV (0 K, intrinsic resistivity and Hall effect)."], "ground_state": {"method": "r²SCAN", "program": "dft", "energy_above_hull_meV_per_atom": 37, "magnetic_order": "none"}, "notes_on_the_results": {"notes": ["r²SCAN's gap with the coupling, 0.64 eV, is well under HSE06's with spin–orbit coupling, 1.44, which can make the spin splittings many times too large.", "Without the coupling, neither edge is a threefold level that lies clear of the other bands, so no split-off energy is given.", "Spins at the valence edge: the band's two branches lie within 1 meV of each other. Near Γ they part by 2αk, with a linear coefficient α of 0.09 eV Å roughly along [1 0 0], 0.06 along [0 1 0], and under 0.05 at right angles to both. The spins mix Rashba's pattern with a radial one. Their component along any one axis makes up at most 55% of their squared length, with each direction of k weighted by its splitting squared. Rashba's pattern makes up 52% of the spins' squared length, with the same weights.", "Spins at the conduction edge: the band's two branches lie within 1 meV of each other. Near Γ they have no splitting that is linear in k, or one with a coefficient under 0.05 eV Å. The fit gives about 0.024, which is too small to be resolved here.", "The remaining notes are on the crystal's structure and ground state.", "The crystal lies 37 meV per atom above another structure of this formula, one from the Materials Project in space group F-43m."]}, "run_times": {"this_property": ["r²SCAN+SOC single point with band energies (14 atoms, 48 k-points, with a search for the band edges over many further k-points): 61 s on 16 vCPUs (AMD EPYC)."]}}